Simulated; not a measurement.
{"formula": "Y2CoSb", "space_group": "P2_1/m", "property": "Mössbauer parameters", "of": {"nucleus": "121Sb"}, "method": {"name": "r²SCAN", "program": "dft", "known_error": "In our tests its isomer shifts missed 16 measured ones by 0.5 mm/s on average, and its quadrupole couplings missed 83 measured ones of various elements, three of them Sb's, by 10% in the median."}, "notes": ["The parameters are for atoms at rest. Velocities are for the γ ray of 37.13 keV. The coupling is eQVzz, for the ground level's tabulated quadrupole moment Q of −543 mb (Stone, IAEA, INDC(NDS)-0833, 2021).", "The hyperfine field rests on the calculated magnetic order, leaves out its orbital and dipolar parts, and isn't given as a value. At Sb in Pd₂MnSb it was 15% too large (Phys. Rev. C 13, OSTI 7362589).", "The isomer shift is against InSb, from the density at the nucleus by a straight line that is fitted to the measured shifts of 16 sites. In our tests that line put InSb itself at +0.47 mm/s, and not at zero. How well it ranks similar crystals hasn't been tested.", "Spin–orbit coupling is left out, which can move the gradients at and beside Sb. In our tests it moved some heavy elements' by next to nothing, and Bi's in Bi₂Se₃ by over half.", "The gradients are those of the magnetic state, whose order, uneven filling of the orbitals or slight distortion can give a site a gradient or an asymmetry that the structure's symmetry forbids.", "The remaining notes are on the crystal's structure and ground state.", "r²SCAN puts the magnetic metals Cr, Fe and Co too low in energy beside many of their compounds, so one that has been made can seem unstable, most of all where that element is among its competing phases.", "r²SCAN can give a metal moments that are too large, or that the real one lacks, and can choose the wrong order."], "values": {"sites": {"Sb": {"isomer_shift_mm_per_s": 1.86, "quadrupole_coupling_mm_per_s": -0.88, "Vzz_1e21_V_per_m2": 2.0, "asymmetry": 0.24, "Vzz_axis": "at 89° to its shortest bond (to Co)", "contact_hyperfine_field_T": null}}}, "structure": {"cell": {"a": 6.025, "b": 4.07, "c": 8.415, "beta": 109.21}, "sites": [["Y", "2e", 0.1793, 0.25, 0.4095], ["Y", "2e", 0.738, 0.25, 0.9475], ["Co", "2e", 0.13, 0.25, 0.7856], ["Sb", "2e", 0.6253, 0.25, 0.2901]], "relaxed_in": "r²SCAN", "starting_structure": "a calculated one from the Alexandria database"}, "ground_state": {"method": "r²SCAN", "program": "dft", "energy_above_hull_meV_per_atom": 126, "magnetic_order": "antiferromagnetic"}, "notes_on_the_results": {"notes": ["At Sb the calculation gives a contact hyperfine field of size 10.6 T.", "By Löwdin's projections, Sb's valence shell holds 1.52 s and 4.01 p electrons, of which the p orbital along the axis of Vzz holds 1.32 electrons, and the two across it 1.34 each on average. These counts move charge from anions to cations, so they compare only between sites with like neighbours, and to about 0.03 electron. In our tests an imbalance of under 0.2 electron followed the gradient poorly. In a few test crystals an s electron was worth about −19 mm/s of shift, and a p electron +1."]}, "run_times": {"this_property": ["r²SCAN single point with electric field gradients, 2 runs (16 atoms, spin-polarised): 81 s (240 k-points) and 3.4 min (486 k-points) on 16 vCPUs (Intel Xeon).", "r²SCAN single point (16 atoms, 240 k-points, spin-polarised): 46 s on 16 vCPUs (AMD EPYC).", "Together these used 88 vCPU-minutes."]}}